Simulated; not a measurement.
{"material": "amorphous BeZrO₃ on GaN", "family": "amorphous insulators on GaN and silicon carbide", "design": {"channel": "GaN", "host": "Zr", "guest": "Be", "share": 0.5, "nitrogen": 0}, "what": "one periodic stack of amorphous BeZrO₃ and GaN(0001), with two interfaces", "formula": "Be24Ga120Zr24H18N120O81", "method": "Quenched from the melt with the learned potential PET-MAD, and partly relaxed in r²SCAN with the channel's inner planes held. The barriers use this stack's line-up, HSE06 edges for the channel, and dielectric-dependent PBE0 edges for the vibrating glass. The channel is two mirrored halves, whose backs are capped with hydrogen and face each other across a gap.", "check_against_measurements": {"summary": "Barriers for holes were compared with 18 photoemission values from three groups, mostly of simple oxides on GaN. A change of insulator within one group's values was 0.63 eV off, against 1.03 eV for predicting no change, but among the metal oxides alone it was hardly better than predicting no change. Barriers for electrons failed the same check (1.6 eV off, no better than no change), and oxynitrides, the interface's own dipole and the other properties are unchecked.", "properties": {"barrier for holes": {"bar": "missed, with an error in a change of 0.63 eV, where 0.5 was allowed and predicting no change gives 1.03", "least_change_taken_as_resolved": "0.65 eV"}}, "failed": {"barrier for electrons": "an error in a change of 1.63 eV, against a bar of 0.50 and 1.60 for predicting no change"}}, "known_limit": "Against 12 measured cases on GaN and SiC, ten of this method's conduction edges were within about 0.8 eV, as often high as low. MgO's was about 3 eV too low, and that of an oxide of Al and Ti 1.5 eV too high. So a change in the barrier for electrons between insulators was no better than predicting none.", "caveats": ["By our own rule, a cell is partly crystallised if its cations' strongest Bragg peak is over half a perfect crystal's. Glassy ones have 0.15 to 0.4 of it, and some lie between.", "The hybrid's gaps of these glasses can miss those of real films by about 2 eV either way. Silica's is 9.9 eV against a measured 8.9 (Afanas'ev and Stesmans, 2000), and MgO's barriers on GaN are 2.3 eV for holes and 0.1 for electrons, against a measured 1.2 and 2.8 (Supardan and colleagues, 2019)."], "against_photoemission": "This very pair wasn't compared. In the check's ZrO₂ on GaN, the insulator's conduction edge over the channel's valence edge is 0.32 eV below one group's measured value, and the barrier for holes is 0.75 eV above one group's measured value. This design may miss by another amount.", "quench_ps": 13.8, "partly_crystallised": false, "strongest_bragg_peak_of_the_cations": 0.213, "barriers_ev": {"electrons": 1.717, "holes": 1.184}, "r2scan_gap_at_one_k_point_ev": 2.399, "largest_force_left_ev_angstrom": 0.357, "structure_from_learned_potential": {"lattice_angstrom": [[9.567, 5.524, 0.0], [-9.567, 5.524, 0.0], [0.0, 0.0, 45.515]], "sites_fractional": [["Ga", 0.9997, 0.5004, 0.6086], ["Ga", 0.1614, 0.8288, 0.6178], ["Ga", 0.9971, 0.0037, 0.6172], ["Ga", 0.1648, 0.3341, 0.6157], ["Ga", 0.3388, 0.6703, 0.6186], ["Ga", 0.3334, 0.1689, 0.6176], ["Ga", 0.4998, 0.5033, 0.6167], ["Ga", 0.6688, 0.8357, 0.6174], ["Ga", 0.4988, 0.0046, 0.6162], ["Ga", 0.6632, 0.3378, 0.6148], ["Ga", 0.8342, 0.6714, 0.6154], ["Ga", 0.8304, 0.168, 0.6166], ["N", 0.17, 0.6667, 0.6024], ["N", 0.3274, 0.9985, 0.6032], ["N", 0.1662, 0.1674, 0.6028], ["N", 0.3316, 0.5029, 0.6029], ["N", 0.502, 0.8377, 0.6032], ["N", 0.4955, 0.3357, 0.6015], ["N", 0.6656, 0.6681, 0.6022], ["N", 0.8304, 0.0022, 0.6019], ["N", 0.665, 0.1705, 0.6024], ["N", 0.8337, 0.5025, 0.6013], ["N", 0.0018, 0.838, 0.6028], ["N", 0.9992, 0.3335, 0.6014], ["Ga", 0.1695, 0.6687, 0.5589], ["Ga", 0.3324, 0.0003, 0.56], ["Ga", 0.1668, 0.1661, 0.5598], ["Ga", 0.3334, 0.5008, 0.5598], ["Ga", 0.5009, 0.834, 0.56], ["Ga", 0.4984, 0.3335, 0.5592], ["Ga", 0.666, 0.6669, 0.5595], ["Ga", 0.8327, 0.9996, 0.5595], ["Ga", 0.6665, 0.1668, 0.5595], ["Ga", 0.8318, 0.5002, 0.5582], ["Ga", 0.0008, 0.8347, 0.5598], ["Ga", 1.0, 0.3315, 0.5583], ["N", 0.0, 0.5, 0.5453], ["N", 0.1667, 0.8333, 0.5453], ["N", 0.0, 0.0, 0.5453], ["N", 0.1667, 0.3333, 0.5453], ["N", 0.3333, 0.6667, 0.5453], ["N", 0.3333, 0.1667, 0.5453], ["N", 0.5, 0.5, 0.5453], ["N", 0.6667, 0.8333, 0.5453], ["N", 0.5, 0.0, 0.5453], ["N", 0.6667, 0.3333, 0.5453], ["N", 0.8333, 0.6667, 0.5453], ["N", 0.8333, 0.1667, 0.5453], ["Ga", 0.0, 0.5, 0.5023], ["Ga", 0.1667, 0.8333, 0.5023], ["Ga", 0.0, 0.0, 0.5023], ["Ga", 0.1667, 0.3333, 0.5023], ["Ga", 0.3333, 0.6667, 0.5023], ["Ga", 0.3333, 0.1667, 0.5023], ["Ga", 0.5, 0.5, 0.5023], ["Ga", 0.6667, 0.8333, 0.5023], ["Ga", 0.5, 0.0, 0.5023], ["Ga", 0.6667, 0.3333, 0.5023], ["Ga", 0.8333, 0.6667, 0.5023], ["Ga", 0.8333, 0.1667, 0.5023], ["N", 0.1667, 0.6667, 0.4883], ["N", 0.3333, 1.0, 0.4883], ["N", 0.1667, 0.1667, 0.4883], ["N", 0.3333, 0.5, 0.4883], ["N", 0.5, 0.8333, 0.4883], ["N", 0.5, 0.3333, 0.4883], ["N", 0.6667, 0.6667, 0.4883], ["N", 0.8333, 1.0, 0.4883], ["N", 0.6667, 0.1667, 0.4883], ["N", 0.8333, 0.5, 0.4883], ["N", 0.0, 0.8333, 0.4883], ["N", 1.0, 0.3333, 0.4883], ["Ga", 0.1667, 0.6667, 0.4453], ["Ga", 0.3333, 1.0, 0.4453], ["Ga", 0.1667, 0.1667, 0.4453], ["Ga", 0.3333, 0.5, 0.4453], ["Ga", 0.5, 0.8333, 0.4453], ["Ga", 0.5, 0.3333, 0.4453], ["Ga", 0.6667, 0.6667, 0.4453], ["Ga", 0.8333, 1.0, 0.4453], ["Ga", 0.6667, 0.1667, 0.4453], ["Ga", 0.8333, 0.5, 0.4453], ["Ga", 0.0, 0.8333, 0.4453], ["Ga", 1.0, 0.3333, 0.4453], ["N", 0.0, 0.5, 0.4312], ["N", 0.1667, 0.8333, 0.4312], ["N", 0.0, 0.0, 0.4312], ["N", 0.1667, 0.3333, 0.4312], ["N", 0.3333, 0.6667, 0.4312], ["N", 0.3333, 0.1667, 0.4312], ["N", 0.5, 0.5, 0.4312], ["N", 0.6667, 0.8333, 0.4312], ["N", 0.5, 0.0, 0.4312], ["N", 0.6667, 0.3333, 0.4312], ["N", 0.8333, 0.6667, 0.4312], ["N", 0.8333, 0.1667, 0.4312], ["Ga", 0.0, 0.5, 0.3882], ["Ga", 0.1667, 0.8333, 0.3882], ["Ga", 0.0, 0.0, 0.3882], ["Ga", 0.1667, 0.3333, 0.3882], ["Ga", 0.3333, 0.6667, 0.3882], ["Ga", 0.3333, 0.1667, 0.3882], ["Ga", 0.5, 0.5, 0.3882], ["Ga", 0.6667, 0.8333, 0.3882], ["Ga", 0.5, 0.0, 0.3882], ["Ga", 0.6667, 0.3333, 0.3882], ["Ga", 0.8333, 0.6667, 0.3882], ["Ga", 0.8333, 0.1667, 0.3882], ["N", 0.1667, 0.6667, 0.3741], ["N", 0.3333, 1.0, 0.3741], ["N", 0.1667, 0.1667, 0.3741], ["N", 0.3333, 0.5, 0.3741], ["N", 0.5, 0.8333, 0.3741], ["N", 0.5, 0.3333, 0.3741], ["N", 0.6667, 0.6667, 0.3741], ["N", 0.8333, 1.0, 0.3741], ["N", 0.6667, 0.1667, 0.3741], ["N", 0.8333, 0.5, 0.3741], ["N", 0.0, 0.8333, 0.3741], ["N", 1.0, 0.3333, 0.3741], ["H", 0.3333, 1.0, 0.3517], ["H", 0.1667, 0.1667, 0.3517], ["H", 0.3333, 0.5, 0.3517], ["H", 0.5, 0.8333, 0.3517], ["H", 0.6667, 0.6667, 0.3517], ["H", 0.6667, 0.1667, 0.3517], ["H", 0.8333, 0.5, 0.3517], ["H", 0.0, 0.8333, 0.3517], ["H", 1.0, 0.3333, 0.3517], ["Ga", 0.9983, 0.498, 0.0011], ["Ga", 0.1669, 0.8285, 0.0003], ["Ga", 0.9962, 0.0007, 0.0007], ["Ga", 0.1675, 0.33, 0.9992], ["Ga", 0.3248, 0.6608, 0.9971], ["Ga", 0.3257, 0.154, 0.9982], ["Ga", 0.499, 0.4987, 0.0], ["Ga", 0.6672, 0.8345, 0.0039], ["Ga", 0.5026, 0.0039, 0.9995], ["Ga", 0.6716, 0.3305, 0.9976], ["Ga", 0.8311, 0.6636, 0.0027], ["Ga", 0.8323, 0.1628, 0.0013], ["N", 0.1651, 0.6636, 0.015], ["N", 0.3326, 0.9954, 0.0143], ["N", 0.1677, 0.1641, 0.0139], ["N", 0.3318, 0.4986, 0.0133], ["N", 0.494, 0.8302, 0.0122], ["N", 0.4981, 0.3268, 0.0105], ["N", 0.6638, 0.6637, 0.0156], ["N", 0.8336, 0.9997, 0.0168], ["N", 0.668, 0.1676, 0.015], ["N", 0.8303, 0.496, 0.015], ["N", 1.0, 0.8336, 0.0132], ["N", 0.0014, 0.3314, 0.0133], ["Ga", 0.1672, 0.6665, 0.0571], ["Ga", 0.3335, 0.9997, 0.0569], ["Ga", 0.1674, 0.1666, 0.0568], ["Ga", 0.333, 0.5003, 0.0564], ["Ga", 0.4978, 0.8328, 0.0563], ["Ga", 0.5001, 0.3319, 0.0556], ["Ga", 0.666, 0.6658, 0.0579], ["Ga", 0.8341, 0.0007, 0.0584], ["Ga", 0.6669, 0.1672, 0.0571], ["Ga", 0.8326, 0.4985, 0.0574], ["Ga", 0.0007, 0.834, 0.0568], ["Ga", 0.0005, 0.333, 0.0567], ["N", 0.0, 0.5, 0.0711], ["N", 0.1667, 0.8333, 0.0711], ["N", 0.0, 0.0, 0.0711], ["N", 0.1667, 0.3333, 0.0711], ["N", 0.3333, 0.6667, 0.0711], ["N", 0.3333, 0.1667, 0.0711], ["N", 0.5, 0.5, 0.0711], ["N", 0.6667, 0.8333, 0.0711], ["N", 0.5, 0.0, 0.0711], ["N", 0.6667, 0.3333, 0.0711], ["N", 0.8333, 0.6667, 0.0711], ["N", 0.8333, 0.1667, 0.0711], ["Ga", 0.0, 0.5, 0.1141], ["Ga", 0.1667, 0.8333, 0.1141], ["Ga", 0.0, 0.0, 0.1141], ["Ga", 0.1667, 0.3333, 0.1141], ["Ga", 0.3333, 0.6667, 0.1141], ["Ga", 0.3333, 0.1667, 0.1141], ["Ga", 0.5, 0.5, 0.1141], ["Ga", 0.6667, 0.8333, 0.1141], ["Ga", 0.5, 0.0, 0.1141], ["Ga", 0.6667, 0.3333, 0.1141], ["Ga", 0.8333, 0.6667, 0.1141], ["Ga", 0.8333, 0.1667, 0.1141], ["N", 0.1667, 0.6667, 0.1282], ["N", 0.3333, 1.0, 0.1282], ["N", 0.1667, 0.1667, 0.1282], ["N", 0.3333, 0.5, 0.1282], ["N", 0.5, 0.8333, 0.1282], ["N", 0.5, 0.3333, 0.1282], ["N", 0.6667, 0.6667, 0.1282], ["N", 0.8333, 1.0, 0.1282], ["N", 0.6667, 0.1667, 0.1282], ["N", 0.8333, 0.5, 0.1282], ["N", 0.0, 0.8333, 0.1282], ["N", 1.0, 0.3333, 0.1282], ["Ga", 0.1667, 0.6667, 0.1712], ["Ga", 0.3333, 1.0, 0.1712], ["Ga", 0.1667, 0.1667, 0.1712], ["Ga", 0.3333, 0.5, 0.1712], ["Ga", 0.5, 0.8333, 0.1712], ["Ga", 0.5, 0.3333, 0.1712], ["Ga", 0.6667, 0.6667, 0.1712], ["Ga", 0.8333, 1.0, 0.1712], ["Ga", 0.6667, 0.1667, 0.1712], ["Ga", 0.8333, 0.5, 0.1712], ["Ga", 0.0, 0.8333, 0.1712], ["Ga", 1.0, 0.3333, 0.1712], ["N", 0.0, 0.5, 0.1852], ["N", 0.1667, 0.8333, 0.1852], ["N", 0.0, 0.0, 0.1852], ["N", 0.1667, 0.3333, 0.1852], ["N", 0.3333, 0.6667, 0.1852], ["N", 0.3333, 0.1667, 0.1852], ["N", 0.5, 0.5, 0.1852], ["N", 0.6667, 0.8333, 0.1852], ["N", 0.5, 0.0, 0.1852], ["N", 0.6667, 0.3333, 0.1852], ["N", 0.8333, 0.6667, 0.1852], ["N", 0.8333, 0.1667, 0.1852], ["Ga", 0.0, 0.5, 0.2282], ["Ga", 0.1667, 0.8333, 0.2282], ["Ga", 0.0, 0.0, 0.2282], ["Ga", 0.1667, 0.3333, 0.2282], ["Ga", 0.3333, 0.6667, 0.2282], ["Ga", 0.3333, 0.1667, 0.2282], ["Ga", 0.5, 0.5, 0.2282], ["Ga", 0.6667, 0.8333, 0.2282], ["Ga", 0.5, 0.0, 0.2282], ["Ga", 0.6667, 0.3333, 0.2282], ["Ga", 0.8333, 0.6667, 0.2282], ["Ga", 0.8333, 0.1667, 0.2282], ["N", 0.1667, 0.6667, 0.2423], ["N", 0.3333, 1.0, 0.2423], ["N", 0.1667, 0.1667, 0.2423], ["N", 0.3333, 0.5, 0.2423], ["N", 0.5, 0.8333, 0.2423], ["N", 0.5, 0.3333, 0.2423], ["N", 0.6667, 0.6667, 0.2423], ["N", 0.8333, 1.0, 0.2423], ["N", 0.6667, 0.1667, 0.2423], ["N", 0.8333, 0.5, 0.2423], ["N", 0.0, 0.8333, 0.2423], ["N", 1.0, 0.3333, 0.2423], ["H", 0.3333, 1.0, 0.2647], ["H", 0.1667, 0.1667, 0.2647], ["H", 0.3333, 0.5, 0.2647], ["H", 0.5, 0.8333, 0.2647], ["H", 0.6667, 0.6667, 0.2647], ["H", 0.6667, 0.1667, 0.2647], ["H", 0.8333, 0.5, 0.2647], ["H", 0.0, 0.8333, 0.2647], ["H", 1.0, 0.3333, 0.2647], ["Zr", 0.2214, 0.561, 0.859], ["O", 0.709, 0.8558, 0.9645], ["O", 0.5444, 0.6189, 0.8089], ["Be", 0.8284, 0.0049, 0.951], ["O", 0.6571, 0.5764, 0.7629], ["O", 0.9389, 0.5429, 0.6913], ["O", 0.7676, 0.6505, 0.9074], ["O", 0.4819, 0.022, 0.6564], ["O", 0.8027, 0.6406, 0.9624], ["Zr", 0.3231, 0.3423, 0.6807], ["O", 0.6962, 0.1395, 0.9133], ["O", 0.6897, 0.2005, 0.8459], ["Zr", 0.3094, 0.885, 0.8034], ["Zr", 0.6212, 0.2293, 0.8866], ["Zr", 0.1634, 0.1549, 0.7547], ["Be", 0.1034, 0.611, 0.8022], ["O", 0.1712, 0.8769, 0.8365], ["O", 0.8411, 0.6641, 0.6547], ["O", 0.2428, 0.6786, 0.8185], ["Be", 0.6835, 0.9981, 0.9061], ["Be", 0.8917, 0.9696, 0.7345], ["Zr", 0.7192, 0.7913, 0.7931], ["Zr", 0.5274, 0.1984, 0.6862], ["O", 0.6705, 0.4131, 0.8023], ["O", 0.396, 0.8857, 0.7639], ["O", 0.1839, 0.3142, 0.9584], ["Zr", 0.979, 0.1886, 0.6846], ["O", 0.7377, 0.4281, 0.8939], ["O", 0.1597, 0.7815, 0.657], ["O", 0.9838, 0.0351, 0.9611], ["O", 0.7952, 0.9579, 0.9149], ["O", 0.9533, 0.1171, 0.756], ["O", 0.1698, 0.7685, 0.7098], ["Be", 0.0949, 0.1662, 0.9447], ["O", 0.4473, 0.1413, 0.9117], ["O", 0.1567, 0.3232, 0.6565], ["O", 0.4927, 0.0892, 0.7988], ["Zr", 0.0483, 0.9477, 0.8195], ["O", 0.8551, 0.4172, 0.7503], ["Be", 0.065, 0.6876, 0.6837], ["O", 0.8964, 0.6835, 0.7405], ["O", 0.1439, 0.1262, 0.8538], ["O", 0.9701, 0.0126, 0.6564], ["O", 0.2722, 0.6249, 0.9572], ["O", 0.6847, 0.808, 0.8455], ["O", 0.0972, 0.709, 0.7791], ["O", 0.3998, 0.5082, 0.7122], ["Be", 0.4721, 0.3695, 0.8514], ["O", 0.8862, 0.7551, 0.8017], ["Zr", 0.3179, 0.4865, 0.9308], ["Be", 0.8759, 0.4069, 0.7131], ["O", 0.1699, 0.2337, 0.7119], ["Be", 0.1384, 0.6575, 0.9477], ["O", 0.3693, 0.3314, 0.7592], ["Zr", 0.6659, 0.6943, 0.9387], ["O", 0.8042, 0.1304, 0.9617], ["O", 0.7117, 0.3234, 0.7038], ["O", 0.4815, 0.5161, 0.6572], ["Zr", 0.6776, 0.9796, 0.8387], ["O", 0.2028, 0.4899, 0.9002], ["O", 0.6186, 0.9231, 0.7974], ["O", 0.4632, 0.2219, 0.858], ["Zr", 0.7447, 0.5225, 0.6843], ["Zr", 0.286, 0.1646, 0.8916], ["O", 0.3536, 0.1956, 0.6585], ["O", 0.8506, 0.9957, 0.7028], ["Be", 0.4346, 0.1068, 0.9446], ["O", 0.4324, 0.6437, 0.8597], ["O", 0.6834, 0.8272, 0.6582], ["Zr", 0.0927, 0.7753, 0.88], ["Be", 0.6934, 0.1684, 0.9489], ["Zr", 0.8306, 0.222, 0.754], ["Be", 0.8303, 0.9197, 0.6728], ["Zr", 0.3503, 0.8542, 0.6828], ["O", 0.1738, 0.8131, 0.9597], ["O", 0.272, 0.7664, 0.8788], ["O", 0.4603, 0.965, 0.8431], ["O", 0.9987, 0.5301, 0.9617], ["O", 0.866, 0.1197, 0.8602], ["O", 0.2948, 0.092, 0.9576], ["Zr", 0.5267, 0.6868, 0.6885], ["Be", 0.561, 0.6406, 0.8443], ["O", 0.0479, 0.9704, 0.7334], ["O", 0.5047, 0.5308, 0.9598], ["O", 0.0363, 0.6511, 0.9155], ["O", 0.1763, 0.9427, 0.9077], ["O", 0.9639, 0.861, 0.8642], ["Zr", 0.8428, 0.5535, 0.7798], ["Be", 0.4181, 0.8788, 0.871], ["O", 0.9548, 0.486, 0.8063], ["O", 0.8518, 0.1963, 0.6556], ["O", 0.1852, 0.9822, 0.7811], ["O", 0.7163, 0.331, 0.9567], ["Be", 0.5083, 0.7367, 0.8859], ["O", 0.4782, 0.3328, 0.7073], ["Zr", 0.5093, 0.4347, 0.7932], ["O", 0.6845, 0.6517, 0.7053], ["Be", 0.5264, 0.1298, 0.8313], ["O", 0.3663, 0.3537, 0.904], ["O", 0.3751, 0.7029, 0.659], ["O", 0.5031, 0.6691, 0.9148], ["Be", 0.4878, 0.9477, 0.7341], ["O", 0.4817, 0.8234, 0.7102], ["O", 0.638, 0.0699, 0.749], ["Be", 0.5506, 0.0048, 0.7788], ["Zr", 0.8466, 0.526, 0.9346], ["Zr", 0.0974, 0.8232, 0.7451], ["O", 0.8796, 0.2178, 0.7978], ["O", 0.529, 0.0651, 0.9607], ["Be", 0.4445, 0.4166, 0.7308], ["O", 0.0982, 0.1415, 0.9109], ["O", 0.6452, 0.3632, 0.6538], ["O", 0.1214, 0.3638, 0.8381], ["O", 0.7718, 0.8372, 0.7506], ["Be", 0.7493, 0.6914, 0.738], ["Be", 0.6949, 0.5408, 0.8832], ["Be", 0.9528, 0.1248, 0.7933], ["O", 0.5928, 0.5187, 0.8585], ["Be", 0.1932, 0.2639, 0.8298], ["O", 0.013, 0.515, 0.8611], ["Be", 0.1979, 0.9406, 0.942], ["Zr", 0.9231, 0.3375, 0.8371], ["O", 0.5616, 0.9004, 0.8846], ["Zr", 0.9498, 0.0215, 0.882], ["O", 0.4267, 0.0242, 0.7118], ["O", 0.1178, 0.1732, 0.799], ["O", 0.876, 0.9823, 0.811], ["O", 0.3639, 0.3489, 0.8272], ["O", 0.9339, 0.2973, 0.7146]]}, "structure_after_r2scan": {"lattice_angstrom": [[9.567, 5.524, 0.0], [-9.567, 5.524, 0.0], [0.0, 0.0, 45.515]], "sites_fractional": [["Ga", 0.0008, 0.5004, 0.6092], ["Ga", 0.1628, 0.8285, 0.6179], ["Ga", 0.9983, 0.0028, 0.6175], ["Ga", 0.1673, 0.3341, 0.6165], ["Ga", 0.3395, 0.6702, 0.6185], ["Ga", 0.335, 0.1687, 0.6184], ["Ga", 0.5002, 0.5026, 0.6167], ["Ga", 0.6702, 0.8359, 0.6172], ["Ga", 0.5, 0.0039, 0.6164], ["Ga", 0.6649, 0.3374, 0.6149], ["Ga", 0.8351, 0.6698, 0.6158], ["Ga", 0.8323, 0.1682, 0.6168], ["N", 0.171, 0.6666, 0.6024], ["N", 0.3289, 0.9987, 0.6035], ["N", 0.1679, 0.1673, 0.6032], ["N", 0.3325, 0.5027, 0.6028], ["N", 0.503, 0.8374, 0.6031], ["N", 0.4968, 0.3352, 0.6018], ["N", 0.6671, 0.6677, 0.6023], ["N", 0.8324, 0.0024, 0.6019], ["N", 0.6664, 0.1701, 0.6025], ["N", 0.8347, 0.5017, 0.6012], ["N", 0.0024, 0.837, 0.6029], ["N", 0.0015, 0.3338, 0.6017], ["Ga", 0.1695, 0.6686, 0.559], ["Ga", 0.3325, 0.0004, 0.5603], ["Ga", 0.1671, 0.1662, 0.5602], ["Ga", 0.3333, 0.5007, 0.5599], ["Ga", 0.501, 0.8341, 0.5601], ["Ga", 0.4984, 0.3334, 0.5594], ["Ga", 0.6662, 0.6668, 0.5596], ["Ga", 0.833, 0.9998, 0.5596], ["Ga", 0.6666, 0.1667, 0.5596], ["Ga", 0.832, 0.5002, 0.5583], ["Ga", 0.0009, 0.8346, 0.56], ["Ga", 0.0003, 0.3316, 0.5587], ["N", 0.0, 0.5, 0.5453], ["N", 0.1667, 0.8333, 0.5453], ["N", 0.0, 0.0, 0.5453], ["N", 0.1667, 0.3333, 0.5453], ["N", 0.3333, 0.6667, 0.5453], ["N", 0.3333, 0.1667, 0.5453], ["N", 0.5, 0.5, 0.5453], ["N", 0.6667, 0.8333, 0.5453], ["N", 0.5, 0.0, 0.5453], ["N", 0.6667, 0.3333, 0.5453], ["N", 0.8333, 0.6667, 0.5453], ["N", 0.8333, 0.1667, 0.5453], ["Ga", 0.0, 0.5, 0.5023], ["Ga", 0.1667, 0.8333, 0.5023], ["Ga", 0.0, 0.0, 0.5023], ["Ga", 0.1667, 0.3333, 0.5023], ["Ga", 0.3333, 0.6667, 0.5023], ["Ga", 0.3333, 0.1667, 0.5023], ["Ga", 0.5, 0.5, 0.5023], ["Ga", 0.6667, 0.8333, 0.5023], ["Ga", 0.5, 0.0, 0.5023], ["Ga", 0.6667, 0.3333, 0.5023], ["Ga", 0.8333, 0.6667, 0.5023], ["Ga", 0.8333, 0.1667, 0.5023], ["N", 0.1667, 0.6667, 0.4883], ["N", 0.3333, 1.0, 0.4883], ["N", 0.1667, 0.1667, 0.4883], ["N", 0.3333, 0.5, 0.4883], ["N", 0.5, 0.8333, 0.4883], ["N", 0.5, 0.3333, 0.4883], ["N", 0.6667, 0.6667, 0.4883], ["N", 0.8333, 1.0, 0.4883], ["N", 0.6667, 0.1667, 0.4883], ["N", 0.8333, 0.5, 0.4883], ["N", 0.0, 0.8333, 0.4883], ["N", 1.0, 0.3333, 0.4883], ["Ga", 0.1667, 0.6667, 0.4453], ["Ga", 0.3333, 1.0, 0.4453], ["Ga", 0.1667, 0.1667, 0.4453], ["Ga", 0.3333, 0.5, 0.4453], ["Ga", 0.5, 0.8333, 0.4453], ["Ga", 0.5, 0.3333, 0.4453], ["Ga", 0.6667, 0.6667, 0.4453], ["Ga", 0.8333, 1.0, 0.4453], ["Ga", 0.6667, 0.1667, 0.4453], ["Ga", 0.8333, 0.5, 0.4453], ["Ga", 0.0, 0.8333, 0.4453], ["Ga", 1.0, 0.3333, 0.4453], ["N", 0.0, 0.5, 0.4312], ["N", 0.1667, 0.8333, 0.4312], ["N", 0.0, 0.0, 0.4312], ["N", 0.1667, 0.3333, 0.4312], ["N", 0.3333, 0.6667, 0.4312], ["N", 0.3333, 0.1667, 0.4312], ["N", 0.5, 0.5, 0.4312], ["N", 0.6667, 0.8333, 0.4312], ["N", 0.5, 0.0, 0.4312], ["N", 0.6667, 0.3333, 0.4312], ["N", 0.8333, 0.6667, 0.4312], ["N", 0.8333, 0.1667, 0.4312], ["Ga", 0.0, 0.5, 0.3882], ["Ga", 0.1667, 0.8333, 0.3882], ["Ga", 0.0, 0.0, 0.3882], ["Ga", 0.1667, 0.3333, 0.3882], ["Ga", 0.3333, 0.6667, 0.3882], ["Ga", 0.3333, 0.1667, 0.3882], ["Ga", 0.5, 0.5, 0.3882], ["Ga", 0.6667, 0.8333, 0.3882], ["Ga", 0.5, 0.0, 0.3882], ["Ga", 0.6667, 0.3333, 0.3882], ["Ga", 0.8333, 0.6667, 0.3882], ["Ga", 0.8333, 0.1667, 0.3882], ["N", 0.1667, 0.6667, 0.3741], ["N", 0.3333, 1.0, 0.3741], ["N", 0.1667, 0.1667, 0.3741], ["N", 0.3333, 0.5, 0.3741], ["N", 0.5, 0.8333, 0.3741], ["N", 0.5, 0.3333, 0.3741], ["N", 0.6667, 0.6667, 0.3741], ["N", 0.8333, 1.0, 0.3741], ["N", 0.6667, 0.1667, 0.3741], ["N", 0.8333, 0.5, 0.3741], ["N", 0.0, 0.8333, 0.3741], ["N", 1.0, 0.3333, 0.3741], ["H", 0.3333, 1.0, 0.3517], ["H", 0.1667, 0.1667, 0.3517], ["H", 0.3333, 0.5, 0.3517], ["H", 0.5, 0.8333, 0.3517], ["H", 0.6667, 0.6667, 0.3517], ["H", 0.6667, 0.1667, 0.3517], ["H", 0.8333, 0.5, 0.3517], ["H", 0.0, 0.8333, 0.3517], ["H", 1.0, 0.3333, 0.3517], ["Ga", 0.9991, 0.4987, 0.0013], ["Ga", 0.1676, 0.8289, 0.0003], ["Ga", 0.9971, 0.0021, 0.0006], ["Ga", 0.1693, 0.331, 0.9983], ["Ga", 0.3259, 0.6615, 0.9968], ["Ga", 0.3264, 0.1546, 0.9979], ["Ga", 0.501, 0.5014, 0.9993], ["Ga", 0.6681, 0.8349, 0.0038], ["Ga", 0.5033, 0.0051, 0.9994], ["Ga", 0.6728, 0.3319, 0.9978], ["Ga", 0.8318, 0.6644, 0.0024], ["Ga", 0.8328, 0.1635, 0.0015], ["N", 0.1666, 0.6643, 0.015], ["N", 0.3334, 0.9964, 0.0143], ["N", 0.1689, 0.1655, 0.0137], ["N", 0.3331, 0.4994, 0.013], ["N", 0.4951, 0.8314, 0.012], ["N", 0.4988, 0.3284, 0.0101], ["N", 0.665, 0.6646, 0.0155], ["N", 0.8343, 0.0005, 0.0168], ["N", 0.6687, 0.1684, 0.0151], ["N", 0.8314, 0.4973, 0.015], ["N", 0.0008, 0.8346, 0.0132], ["N", 0.003, 0.3319, 0.0131], ["Ga", 0.1673, 0.6666, 0.0571], ["Ga", 0.3336, 0.9998, 0.0568], ["Ga", 0.1676, 0.167, 0.0566], ["Ga", 0.333, 0.5003, 0.0561], ["Ga", 0.4977, 0.8329, 0.0561], ["Ga", 0.5, 0.3322, 0.0554], ["Ga", 0.6661, 0.6659, 0.0577], ["Ga", 0.8341, 0.0007, 0.0584], ["Ga", 0.6669, 0.1672, 0.0572], ["Ga", 0.8327, 0.4988, 0.0573], ["Ga", 0.0006, 0.834, 0.0567], ["Ga", 0.0009, 0.3331, 0.0565], ["N", 0.0, 0.5, 0.0711], ["N", 0.1667, 0.8333, 0.0711], ["N", 0.0, 0.0, 0.0711], ["N", 0.1667, 0.3333, 0.0711], ["N", 0.3333, 0.6667, 0.0711], ["N", 0.3333, 0.1667, 0.0711], ["N", 0.5, 0.5, 0.0711], ["N", 0.6667, 0.8333, 0.0711], ["N", 0.5, 0.0, 0.0711], ["N", 0.6667, 0.3333, 0.0711], ["N", 0.8333, 0.6667, 0.0711], ["N", 0.8333, 0.1667, 0.0711], ["Ga", 0.0, 0.5, 0.1141], ["Ga", 0.1667, 0.8333, 0.1141], ["Ga", 0.0, 0.0, 0.1141], ["Ga", 0.1667, 0.3333, 0.1141], ["Ga", 0.3333, 0.6667, 0.1141], ["Ga", 0.3333, 0.1667, 0.1141], ["Ga", 0.5, 0.5, 0.1141], ["Ga", 0.6667, 0.8333, 0.1141], ["Ga", 0.5, 0.0, 0.1141], ["Ga", 0.6667, 0.3333, 0.1141], ["Ga", 0.8333, 0.6667, 0.1141], ["Ga", 0.8333, 0.1667, 0.1141], ["N", 0.1667, 0.6667, 0.1282], ["N", 0.3333, 1.0, 0.1282], ["N", 0.1667, 0.1667, 0.1282], ["N", 0.3333, 0.5, 0.1282], ["N", 0.5, 0.8333, 0.1282], ["N", 0.5, 0.3333, 0.1282], ["N", 0.6667, 0.6667, 0.1282], ["N", 0.8333, 1.0, 0.1282], ["N", 0.6667, 0.1667, 0.1282], ["N", 0.8333, 0.5, 0.1282], ["N", 0.0, 0.8333, 0.1282], ["N", 1.0, 0.3333, 0.1282], ["Ga", 0.1667, 0.6667, 0.1712], ["Ga", 0.3333, 1.0, 0.1712], ["Ga", 0.1667, 0.1667, 0.1712], ["Ga", 0.3333, 0.5, 0.1712], ["Ga", 0.5, 0.8333, 0.1712], ["Ga", 0.5, 0.3333, 0.1712], ["Ga", 0.6667, 0.6667, 0.1712], ["Ga", 0.8333, 1.0, 0.1712], ["Ga", 0.6667, 0.1667, 0.1712], ["Ga", 0.8333, 0.5, 0.1712], ["Ga", 0.0, 0.8333, 0.1712], ["Ga", 1.0, 0.3333, 0.1712], ["N", 0.0, 0.5, 0.1852], ["N", 0.1667, 0.8333, 0.1852], ["N", 0.0, 0.0, 0.1852], ["N", 0.1667, 0.3333, 0.1852], ["N", 0.3333, 0.6667, 0.1852], ["N", 0.3333, 0.1667, 0.1852], ["N", 0.5, 0.5, 0.1852], ["N", 0.6667, 0.8333, 0.1852], ["N", 0.5, 0.0, 0.1852], ["N", 0.6667, 0.3333, 0.1852], ["N", 0.8333, 0.6667, 0.1852], ["N", 0.8333, 0.1667, 0.1852], ["Ga", 0.0, 0.5, 0.2282], ["Ga", 0.1667, 0.8333, 0.2282], ["Ga", 0.0, 0.0, 0.2282], ["Ga", 0.1667, 0.3333, 0.2282], ["Ga", 0.3333, 0.6667, 0.2282], ["Ga", 0.3333, 0.1667, 0.2282], ["Ga", 0.5, 0.5, 0.2282], ["Ga", 0.6667, 0.8333, 0.2282], ["Ga", 0.5, 0.0, 0.2282], ["Ga", 0.6667, 0.3333, 0.2282], ["Ga", 0.8333, 0.6667, 0.2282], ["Ga", 0.8333, 0.1667, 0.2282], ["N", 0.1667, 0.6667, 0.2423], ["N", 0.3333, 1.0, 0.2423], ["N", 0.1667, 0.1667, 0.2423], ["N", 0.3333, 0.5, 0.2423], ["N", 0.5, 0.8333, 0.2423], ["N", 0.5, 0.3333, 0.2423], ["N", 0.6667, 0.6667, 0.2423], ["N", 0.8333, 1.0, 0.2423], ["N", 0.6667, 0.1667, 0.2423], ["N", 0.8333, 0.5, 0.2423], ["N", 0.0, 0.8333, 0.2423], ["N", 1.0, 0.3333, 0.2423], ["H", 0.3333, 1.0, 0.2647], ["H", 0.1667, 0.1667, 0.2647], ["H", 0.3333, 0.5, 0.2647], ["H", 0.5, 0.8333, 0.2647], ["H", 0.6667, 0.6667, 0.2647], ["H", 0.6667, 0.1667, 0.2647], ["H", 0.8333, 0.5, 0.2647], ["H", 0.0, 0.8333, 0.2647], ["H", 1.0, 0.3333, 0.2647], ["Zr", 0.2311, 0.5647, 0.859], ["O", 0.7107, 0.8571, 0.9646], ["O", 0.5749, 0.6297, 0.809], ["Be", 0.8296, 0.0067, 0.9514], ["O", 0.6069, 0.5443, 0.753], ["O", 0.9453, 0.5405, 0.6922], ["O", 0.7789, 0.6547, 0.9067], ["O", 0.4845, 0.0199, 0.6566], ["O", 0.8047, 0.6419, 0.9621], ["Zr", 0.3297, 0.3418, 0.6827], ["O", 0.7, 0.144, 0.9138], ["O", 0.692, 0.1964, 0.8462], ["Zr", 0.3145, 0.8831, 0.8028], ["Zr", 0.6218, 0.228, 0.8866], ["Zr", 0.1665, 0.1482, 0.7549], ["Be", 0.11, 0.6094, 0.8016], ["O", 0.175, 0.8752, 0.8356], ["O", 0.848, 0.6579, 0.6549], ["O", 0.2485, 0.6777, 0.8175], ["Be", 0.6827, 0.0001, 0.9073], ["Be", 0.8907, 0.9624, 0.734], ["Zr", 0.7312, 0.8067, 0.792], ["Zr", 0.5345, 0.1976, 0.6864], ["O", 0.6726, 0.4222, 0.7999], ["O", 0.4053, 0.8825, 0.7644], ["O", 0.1894, 0.3166, 0.9576], ["Zr", 0.9847, 0.1859, 0.6843], ["O", 0.7371, 0.4257, 0.8947], ["O", 0.1622, 0.7803, 0.657], ["O", 0.9852, 0.0384, 0.9613], ["O", 0.7942, 0.957, 0.9153], ["O", 0.9502, 0.1041, 0.7574], ["O", 0.1682, 0.7713, 0.7099], ["Be", 0.0972, 0.1671, 0.9441], ["O", 0.4471, 0.1404, 0.9112], ["O", 0.1638, 0.3226, 0.6572], ["O", 0.4971, 0.0885, 0.7987], ["Zr", 0.0546, 0.9468, 0.8195], ["O", 0.8623, 0.4114, 0.7508], ["Be", 0.0671, 0.6863, 0.6835], ["O", 0.8807, 0.6668, 0.7414], ["O", 0.1476, 0.1247, 0.8536], ["O", 0.9719, 0.0085, 0.6569], ["O", 0.2761, 0.627, 0.9568], ["O", 0.6853, 0.8139, 0.8558], ["O", 0.0983, 0.7034, 0.7784], ["O", 0.4048, 0.5091, 0.712], ["Be", 0.4783, 0.3669, 0.8501], ["O", 0.8921, 0.7602, 0.7995], ["Zr", 0.3285, 0.4933, 0.93], ["Be", 0.8834, 0.4023, 0.713], ["O", 0.1702, 0.2243, 0.7119], ["Be", 0.1405, 0.6567, 0.9477], ["O", 0.3653, 0.3205, 0.7582], ["Zr", 0.6744, 0.7025, 0.9371], ["O", 0.8037, 0.1308, 0.962], ["O", 0.7202, 0.3173, 0.704], ["O", 0.4801, 0.5141, 0.6568], ["Zr", 0.6793, 0.9848, 0.8409], ["O", 0.2097, 0.4917, 0.8996], ["O", 0.6251, 0.9247, 0.7993], ["O", 0.4674, 0.2189, 0.8563], ["Zr", 0.7491, 0.5181, 0.6848], ["Zr", 0.283, 0.1612, 0.8916], ["O", 0.359, 0.1948, 0.6592], ["O", 0.8496, 0.994, 0.703], ["Be", 0.4338, 0.1065, 0.9442], ["O", 0.4392, 0.6452, 0.8572], ["O", 0.6851, 0.829, 0.6577], ["Zr", 0.0938, 0.7718, 0.88], ["Be", 0.6942, 0.171, 0.9492], ["Zr", 0.8363, 0.2156, 0.754], ["Be", 0.8302, 0.9177, 0.673], ["Zr", 0.3517, 0.854, 0.6832], ["O", 0.1738, 0.8121, 0.9598], ["O", 0.2723, 0.7643, 0.878], ["O", 0.4607, 0.9622, 0.8429], ["O", 0.0009, 0.5295, 0.9619], ["O", 0.8715, 0.1248, 0.8611], ["O", 0.2941, 0.0908, 0.9573], ["Zr", 0.5273, 0.6847, 0.6874], ["Be", 0.5693, 0.6364, 0.8444], ["O", 0.0418, 0.9621, 0.7328], ["O", 0.5105, 0.5417, 0.9593], ["O", 0.0408, 0.6494, 0.9156], ["O", 0.1764, 0.9395, 0.9077], ["O", 0.9683, 0.8585, 0.8633], ["Zr", 0.8542, 0.5458, 0.7801], ["Be", 0.4189, 0.8788, 0.8715], ["O", 0.9625, 0.4842, 0.8064], ["O", 0.8562, 0.1945, 0.6558], ["O", 0.1856, 0.9772, 0.7795], ["O", 0.7176, 0.3326, 0.9572], ["Be", 0.5466, 0.7515, 0.8807], ["O", 0.4982, 0.3449, 0.7063], ["Zr", 0.5067, 0.4352, 0.7912], ["O", 0.6933, 0.6588, 0.7022], ["Be", 0.5258, 0.1281, 0.8316], ["O", 0.3655, 0.3495, 0.9044], ["O", 0.3749, 0.7026, 0.6589], ["O", 0.517, 0.6706, 0.9111], ["Be", 0.4932, 0.9431, 0.7342], ["O", 0.4824, 0.8202, 0.7101], ["O", 0.6437, 0.0637, 0.7494], ["Be", 0.5553, 0.0042, 0.7792], ["Zr", 0.8503, 0.5267, 0.9348], ["Zr", 0.0849, 0.8136, 0.7447], ["O", 0.8864, 0.2172, 0.7982], ["O", 0.529, 0.0668, 0.9606], ["Be", 0.4756, 0.4365, 0.7325], ["O", 0.0949, 0.1333, 0.9106], ["O", 0.6524, 0.3609, 0.6541], ["O", 0.1292, 0.3635, 0.8382], ["O", 0.7661, 0.8255, 0.7496], ["Be", 0.734, 0.6766, 0.7361], ["Be", 0.7001, 0.5409, 0.8834], ["Be", 0.9567, 0.1224, 0.7944], ["O", 0.5967, 0.5156, 0.8588], ["Be", 0.1981, 0.2623, 0.8298], ["O", 0.0171, 0.5134, 0.8608], ["Be", 0.1973, 0.9387, 0.9419], ["Zr", 0.9324, 0.3346, 0.8381], ["O", 0.5609, 0.9084, 0.8856], ["Zr", 0.9446, 0.0129, 0.8816], ["O", 0.4337, 0.0232, 0.7122], ["O", 0.1203, 0.1682, 0.7993], ["O", 0.8771, 0.9818, 0.8143], ["O", 0.3692, 0.3512, 0.8263], ["O", 0.9436, 0.2948, 0.7152]]}, "definitions": "The barrier for holes is the channel's valence edge less the insulator's, and that for electrons is the insulator's conduction edge less the channel's. By our own rule, the glass's valence edge passes over one filled level for every 20 anions, which in oxides usually puts it 0.2 to 0.7 eV under the highest, and with nitrogen can put it further. Its conduction edge passes over up to as many empty levels that are spread over fewer than ten atoms.", "run_times": ["r²SCAN and HSE06 on the channel's crystal (4 atoms): 11 s on 16 vCPUs (Intel Xeon).", "melt, quench and vibrations of the glass with PET-MAD, 6 runs (115 atoms): 1,049 to 3,280 s each on 4 vCPUs (AMD EPYC, Intel Xeon).", "r²SCAN relaxation of the glass in the DFT code, 6 runs (115 atoms): 118 to 645 s each on 16 vCPUs (AMD EPYC, Intel Xeon).", "levels of the glass in the DFT code, once with HSE06 and twice with dielectric-dependent PBE0, 6 runs (115 atoms): 189 to 731 s each on 16 vCPUs (AMD EPYC, Intel Xeon).", "melt and quench of the insulator on the channel with PET-MAD, 10 runs (297 atoms): 646 to 1,842 s each on 16 vCPUs (AMD EPYC, Intel Xeon).", "r²SCAN relaxation of the stack in the DFT code, 10 runs (387 atoms): 262 to 684 s each on 16 vCPUs (AMD EPYC, Intel Xeon)."]}